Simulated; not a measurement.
{"formula": "ZnMnCr2O6", "space_group": "R3", "property": "electric field gradients and quadrupole couplings", "method": {"name": "r²SCAN+U (U = 1.7 eV on Mn and 1 eV on Cr)", "program": "dft", "known_error": "In our tests on 74 crystals, none a known magnet or with a U, 83 quadrupole couplings lay typically 10% from the measured ones, but small ones can be far off, and in four salts with nearly degenerate d orbitals Fe's Mössbauer splittings were mostly 1.6 to 3 times too large."}, "notes": ["The gradients are for atoms at rest. Vzz is the tensor's principal value of largest size. A coupling is the size of eQVzz/h, for the isotope's tabulated quadrupole moment Q (Stone, IAEA, INDC(NDS)-0833, 2021). A site's number counts its element's sites in the structure's order.", "The gradients are those of the magnetic state, whose order, uneven filling of the orbitals or slight distortion can give a site a gradient or an asymmetry that the structure's symmetry forbids. Where it makes a site's atoms differ, the largest is given. An NQR line leaves out the hyperfine field of that order, which would split it.", "The remaining notes are on the crystal's structure and ground state.", "In our tests on oxides, the gap in r²SCAN with a U missed measured ones by 0.5 eV on average, and was about as often too wide as too narrow.", "r²SCAN+U can choose the wrong magnetic order, or give one to a crystal that really has none."], "values": {"sites": {"Zn": {"Vzz_1e21_V_per_m2": 4.21, "asymmetry": 0.0, "isotope": "67Zn", "quadrupole_coupling_size_MHz": 12.4, "highest_NQR_line_MHz": 3.72}, "Mn": {"Vzz_1e21_V_per_m2": 0.53, "asymmetry": 0.0, "Vzz_axis": "along c", "isotope": "55Mn", "quadrupole_coupling_size_MHz": 4.23, "highest_NQR_line_MHz": 1.27}, "Cr1": {"Vzz_1e21_V_per_m2": -0.082, "asymmetry": 0.0, "isotope": "53Cr", "quadrupole_coupling_size_MHz": 0.296, "highest_NQR_line_MHz": 0.148}, "Cr2": {"Vzz_1e21_V_per_m2": 0.74, "asymmetry": 0.0, "isotope": "53Cr", "quadrupole_coupling_size_MHz": 2.67, "highest_NQR_line_MHz": 1.33}, "O1": {"Vzz_1e21_V_per_m2": -5.3, "asymmetry": 0.6, "isotope": "17O", "quadrupole_coupling_size_MHz": 3.28, "highest_NQR_line_MHz": 0.929}, "O2": {"Vzz_1e21_V_per_m2": -6.19, "asymmetry": 0.7, "isotope": "17O", "quadrupole_coupling_size_MHz": 3.83, "highest_NQR_line_MHz": 1.07}}}, "structure": {"cell": {"a": 4.999, "c": 13.525}, "sites": [["Zn", "3a", 0, 0, 0], ["Mn", "3a", 0, 0, 0.4803], ["Cr", "3a", 0, 0, 0.2822], ["Cr", "3a", 0, 0, 0.7903], ["O", "9b", 0.0161, 0.2998, 0.3861], ["O", "9b", 0.0205, 0.674, 0.5468]], "relaxed_in": "r²SCAN+U (U = 1.7 eV on Mn and 1 eV on Cr)", "starting_structure": "a calculated one from the Alexandria database"}, "ground_state": {"method": "r²SCAN+U", "program": "dft", "energy_above_hull_meV_per_atom": 48, "magnetic_order": "ferromagnetic"}, "notes_on_the_results": {"notes": ["By Löwdin's projections, Mn's d orbitals hold 4.97 electrons, and dxy + dx²−y² − (dxz + dyz)/2 − dz² is −0.01, with z along the axis of Vzz. These counts move charge from anions to cations, so they compare only between sites with like neighbours, and to about 0.03 electron. A positive imbalance makes Vzz more positive, but uneven p orbitals, which aren't counted, often outweigh it."]}, "run_times": {"this_property": ["r²SCAN+U single point with electric field gradients (10 atoms, 8×8×8 k-mesh, spin-polarised): 25 s on 16 vCPUs (AMD EPYC).", "r²SCAN+U single point (10 atoms, 8×8×8 k-mesh, spin-polarised): 31 s on 16 vCPUs (AMD EPYC).", "Together these used 15 vCPU-minutes."]}}